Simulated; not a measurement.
{"material": "amorphous SiO₂/largely crystalline HfO₂ with an oxide layer of 75% Sr and 25% B", "family": "dipole layers between amorphous silica and largely crystalline hafnia", "design": {"dopant": "B", "codopant": "Sr", "share": 75}, "added_cations_1e14_per_cm2": {"B": 1.81, "Sr": 5.44}, "method": "Learned potentials made this structure. NEP89 quenched the two films, and PET-MAD relaxed them, and then, with every mass set to 25 u, melted the middle of the stack at 5000 K, held it at 3200 K for 4.5 ps, cooled it to 1400 K in 9 ps and then to 100 K, and relaxed it. r²SCAN at 500 eV (PAW, Γ point, dipole correction) then relaxed it for up to 12 steps, towards 0.12 eV/Å. Atoms tagged 0 stayed where the potentials put them, and those tagged 2 moved as one body. The undoped stacks' and crystalline oxides' values were calculated beforehand in the DFT code, with the same PAW files. A threshold shift is the vacuum step of a blank, which is the same stack with a layer of HfO₂, less this stack's.", "check_against_measurements": "This method missed its check: for six elements, differences between mean shifts were 0.32 V off, where 0.25 was allowed and predicting no change gives 0.44. That supports a large change's direction, and not its size. The other quantities are unchecked. No measured shift was compared for B. Measured with Sr alone, in other stacks: the most negative of five caps of unknown dose (Kirsch et al., Applied Physics Letters, 2008), whose shifts were 0.25 to 0.6 V in size (Sivasubramani et al., VLSI Symposium 2007).", "limits": "There is no silicon channel, gate metal or fixed charge, and the layer was put at the interface by hand. The potentials have no explicit long-range electrostatics. PET-MAD's energies favour large dipoles more than r²SCAN's do, so it probably exaggerates differences between layers. The slab's free faces can set its gap. The melt's height is fixed by an assumed volume for each oxide, which the added thickness mostly repeats.", "note": "This is one small glass. Its step scatters from glass to glass by 0.6 to 1.2 V, depending on the layer, so only the mean of many is a prediction. A state's shares are as the DFT code divides it among the atoms, and another division would give other shares.", "zero_of_the_shifts": "The blank only adds HfO₂ to HfO₂, which should shift nothing, yet its vacuum step lies 0.26 ± 0.05 V from that of the stack with no layer, for an unknown cause. So the zero of these shifts is unsure by about that much, and those from the blank were mostly more negative than the measured ones.", "threshold_shift_of_all_cells_V": {"mean": -0.932, "standard_error": 0.089, "cells": 127, "mean_from_the_stack_with_no_layer": -0.661}, "r2SCAN": {"vacuum_step_hafnia_less_silica_eV": -0.392, "slab_gap_eV": 3.933, "highest_filled_state_shares": {"O": 0.95, "Si": 0.0, "Hf": 0.04, "B": 0.0, "Sr": 0.01}, "lowest_empty_state_shares": {"O": 0.47, "Si": 0.0, "Hf": 0.48, "B": 0.0, "Sr": 0.05}, "threshold_shift_V": -1.532, "largest_force_left_eV_per_angstrom": 0.113, "dopants": {"B": {"effective_coordination_number": 2.91, "oxygen_bond_angstrom": 1.367, "share_of_its_oxygens_on_Si": 0.5, "share_of_its_oxygens_on_Hf": 0.5}, "Sr": {"effective_coordination_number": 5.44, "oxygen_bond_angstrom": 2.513, "share_of_its_oxygens_on_Si": 0.37, "share_of_its_oxygens_on_Hf": 0.73}}, "Si_O_Si_bridges": 42, "oxygens_on_one_Si": 12, "O_O_bonds": 0}, "structure_from_the_learned_potentials": {"cell_angstrom": [10.5, 10.5, 29.0], "elements": "O O O O O Si O Si O O O O Si O Si O Si O Si O O O O Si O Si Si Si O Si O O O Si O Si Si O Si Si O O Si O O Si O Si O O O O O O O Si Si O O O O Si O O O O O O Si O O Si O O O O Hf O Hf Hf Hf Hf O O O O O O O Hf O O O O O O Hf O Hf Hf O O O O O O Hf O O O O Hf O Hf O O O Hf O Hf O O O O Hf O O O O O Hf Hf Hf O O Hf Hf O O Hf O Hf Hf Hf O O B O O O O Sr Sr Sr O Sr O Sr Sr O B", "tags": "11101000101010011001111111101001000111111101001000110011101000000100001011211122222121222121112122121111212211212121222222112212221211111211211211111111111111111", "positions_angstrom": [[4.875, 0.863, 10.867], [2.562, 7.415, 9.67], [5.13, 6.981, 10.165], [7.817, 4.798, 8.056], [0.144, 1.339, 11.835], [1.522, 1.25, 6.306], [5.402, 3.393, 7.799], [4.64, 0.647, 6.437], [3.992, 1.669, 13.363], [2.52, 8.545, 5.485], [2.337, 2.876, 11.841], [1.077, 5.396, 6.786], [4.865, 10.458, 9.496], [9.558, 6.74, 8.017], [8.636, 4.002, 6.9], [9.409, 1.141, 9.505], [3.668, 6.397, 10.314], [3.071, 0.876, 6.191], [10.462, 2.067, 8.659], [1.025, 6.202, 11.603], [9.45, 5.178, 10.181], [7.605, 6.99, 9.496], [3.543, 9.714, 12.635], [0.818, 2.743, 11.399], [9.52, 9.502, 11.18], [10.161, 5.356, 11.599], [7.401, 0.901, 13.442], [1.106, 8.886, 6.203], [7.623, 7.128, 14.282], [4.436, 5.568, 5.804], [0.708, 10.421, 5.743], [0.708, 2.956, 9.809], [4.964, 9.688, 5.803], [10.241, 6.297, 6.598], [1.336, 2.779, 5.7], [7.546, 6.394, 12.858], [2.952, 2.958, 13.369], [8.104, 1.099, 11.982], [4.554, 0.519, 12.433], [9.381, 0.557, 11.064], [6.041, 9.312, 9.79], [6.755, 5.033, 12.777], [2.011, 4.146, 6.332], [3.33, 8.948, 15.091], [1.316, 8.785, 7.829], [4.153, 4.334, 8.284], [1.105, 10.051, 14.051], [5.995, 3.208, 6.275], [0.04, 7.7, 5.82], [4.352, 5.691, 7.425], [1.842, 2.899, 14.482], [9.183, 6.185, 12.599], [7.597, 3.036, 6.169], [9.241, 5.176, 5.931], [3.275, 9.998, 9.563], [2.412, 9.228, 13.8], [6.483, 7.8, 10.284], [9.753, 3.099, 7.641], [6.963, 7.637, 11.869], [5.626, 4.54, 5.41], [3.855, 8.33, 7.724], [4.02, 8.399, 6.095], [4.667, 7.1, 5.358], [5.421, 1.825, 5.671], [1.115, 1.322, 7.85], [5.986, 0.073, 13.126], [2.792, 3.655, 7.685], [5.012, 0.698, 8.021], [2.661, 8.774, 8.747], [3.067, 4.83, 5.29], [3.799, 4.854, 9.782], [8.626, 5.834, 8.986], [3.337, 6.534, 11.917], [5.201, 4.104, 18.822], [2.292, 2.109, 23.708], [0.747, 2.85, 18.752], [3.22, 8.577, 17.131], [4.389, 9.924, 17.787], [7.542, 8.507, 23.281], [2.29, 5.92, 22.186], [0.542, 8.508, 23.284], [0.542, 3.256, 23.283], [7.542, 7.034, 21.893], [6.988, 0.882, 17.075], [0.541, 9.758, 21.699], [1.778, 7.042, 16.475], [0.542, 1.785, 21.894], [5.793, 7.362, 23.707], [0.542, 4.508, 21.701], [1.642, 8.971, 19.872], [9.29, 9.801, 23.655], [5.155, 6.089, 15.004], [6.347, 8.666, 15.979], [5.735, 6.166, 20.122], [9.291, 2.109, 23.707], [3.11, 7.816, 19.199], [4.042, 8.507, 23.285], [7.541, 1.784, 21.893], [9.072, 7.336, 18.473], [5.791, 5.92, 22.185], [9.382, 3.174, 15.989], [1.991, 0.466, 20.033], [4.763, 6.941, 17.538], [10.382, 8.295, 19.492], [2.291, 7.36, 23.71], [9.447, 0.775, 19.99], [5.79, 0.671, 22.183], [9.291, 7.36, 23.709], [5.976, 0.721, 19.949], [7.691, 2.922, 18.557], [4.039, 4.506, 21.702], [7.064, 4.656, 19.494], [7.541, 9.758, 21.698], [5.649, 4.267, 14.398], [4.04, 9.757, 21.7], [2.249, 5.588, 20.153], [2.289, 9.802, 23.658], [2.291, 0.672, 22.184], [0.542, 7.035, 21.894], [9.292, 0.672, 22.182], [5.791, 2.111, 23.708], [5.791, 4.552, 23.66], [9.251, 5.57, 19.937], [2.307, 5.078, 17.802], [7.541, 3.256, 23.284], [4.042, 1.784, 21.895], [7.359, 4.847, 15.763], [4.041, 7.033, 21.897], [7.539, 4.507, 21.7], [2.288, 4.551, 23.661], [7.672, 0.79, 19.026], [9.292, 5.921, 22.185], [0.425, 0.918, 18.655], [7.801, 9.178, 18.518], [0.12, 5.878, 17.775], [7.515, 2.842, 16.373], [0.632, 4.671, 19.459], [9.291, 4.55, 23.657], [7.435, 6.086, 18.131], [6.499, 6.687, 16.32], [5.792, 9.802, 23.657], [7.999, 9.664, 16.422], [3.996, 5.71, 18.995], [4.042, 3.256, 23.285], [1.588, 9.686, 17.934], [5.455, 3.099, 16.023], [1.481, 6.047, 17.283], [3.948, 4.202, 13.445], [8.309, 10.408, 14.425], [8.93, 7.796, 16.533], [10.434, 3.893, 12.196], [4.542, 1.793, 17.91], [0.026, 1.535, 14.758], [9.774, 8.634, 13.265], [1.776, 7.783, 13.191], [9.708, 5.373, 15.382], [9.606, 0.445, 17.214], [5.289, 8.185, 13.776], [5.473, 8.758, 19.642], [7.209, 2.288, 14.241], [2.054, 6.83, 12.257]]}, "structure_after_r2SCAN": {"cell_angstrom": [10.5, 10.5, 29.0], "elements": "O O O O O Si O Si O O O O Si O Si O Si O Si O O O O Si O Si Si Si O Si O O O Si O Si Si O Si Si O O Si O O Si O Si O O O O O O O Si Si O O O O Si O O O O O O Si O O Si O O O O Hf O Hf Hf Hf Hf O O O O O O O Hf O O O O O O Hf O Hf Hf O O O O O O Hf O O O O Hf O Hf O O O Hf O Hf O O O O Hf O O O O O Hf Hf Hf O O Hf Hf O O Hf O Hf Hf Hf O O B O O O O Sr Sr Sr O Sr O Sr Sr O B", "tags": "11101000101010011001111111101001000111111101001000110011101000000100001011211122222121222121112122121111212211212121222222112212221211111211211211111111111111111", "positions_angstrom": [[4.866, 0.964, 10.801], [2.553, 7.406, 9.651], [5.135, 7.008, 10.074], [7.817, 4.798, 8.056], [0.157, 1.363, 11.792], [1.522, 1.25, 6.306], [5.402, 3.393, 7.799], [4.64, 0.647, 6.437], [3.994, 1.81, 13.295], [2.52, 8.545, 5.485], [2.31, 2.982, 11.809], [1.077, 5.396, 6.786], [4.854, 10.486, 9.493], [9.558, 6.74, 8.017], [8.636, 4.002, 6.9], [9.411, 1.137, 9.482], [3.686, 6.416, 10.299], [3.071, 0.876, 6.191], [10.462, 2.067, 8.659], [1.084, 6.165, 11.679], [9.493, 5.227, 10.169], [7.601, 6.993, 9.477], [3.563, 9.846, 12.553], [0.796, 2.787, 11.382], [9.418, 9.568, 11.24], [10.178, 5.395, 11.605], [7.41, 1.097, 13.381], [1.106, 8.886, 6.203], [7.671, 7.269, 14.218], [4.436, 5.568, 5.804], [0.708, 10.421, 5.743], [0.695, 2.981, 9.786], [4.964, 9.688, 5.803], [10.241, 6.297, 6.598], [1.336, 2.779, 5.7], [7.561, 6.499, 12.816], [2.94, 3.083, 13.328], [8.098, 1.292, 11.913], [4.561, 0.658, 12.377], [9.35, 0.621, 11.062], [6.03, 9.349, 9.774], [6.764, 5.146, 12.738], [2.011, 4.146, 6.332], [3.384, 9.124, 15.001], [1.316, 8.785, 7.829], [4.153, 4.334, 8.284], [1.128, 10.176, 13.966], [5.995, 3.208, 6.275], [0.04, 7.7, 5.82], [4.352, 5.691, 7.425], [1.849, 3.012, 14.455], [9.197, 6.277, 12.552], [7.597, 3.036, 6.169], [9.241, 5.176, 5.931], [3.272, 10.0, 9.559], [2.439, 9.354, 13.722], [6.481, 7.833, 10.243], [9.753, 3.099, 7.641], [6.944, 7.708, 11.821], [5.626, 4.54, 5.41], [3.855, 8.33, 7.724], [4.02, 8.399, 6.095], [4.667, 7.1, 5.358], [5.421, 1.825, 5.671], [1.115, 1.322, 7.85], [6.004, 0.251, 13.062], [2.792, 3.655, 7.685], [5.012, 0.698, 8.021], [2.661, 8.774, 8.747], [3.067, 4.83, 5.29], [3.811, 4.864, 9.782], [8.626, 5.834, 8.986], [3.384, 6.606, 11.898], [5.269, 4.377, 18.758], [2.365, 2.428, 23.605], [0.802, 3.139, 18.682], [3.276, 8.831, 17.056], [4.491, 10.156, 17.667], [7.615, 8.826, 23.178], [2.363, 6.24, 22.083], [0.614, 8.827, 23.181], [0.615, 3.575, 23.18], [7.615, 7.353, 21.79], [7.051, 1.112, 17.023], [0.614, 10.077, 21.596], [1.861, 7.285, 16.389], [0.615, 2.104, 21.79], [5.866, 7.681, 23.604], [0.615, 4.827, 21.598], [1.713, 9.265, 19.782], [9.362, 10.12, 23.551], [5.159, 6.29, 14.921], [6.432, 8.86, 15.88], [5.822, 6.46, 20.014], [9.363, 2.428, 23.604], [3.183, 8.107, 19.126], [4.115, 8.826, 23.181], [7.613, 2.103, 21.79], [9.153, 7.611, 18.364], [5.864, 6.239, 22.082], [9.37, 3.369, 15.863], [2.054, 0.778, 19.919], [4.8, 7.179, 17.458], [10.469, 8.563, 19.379], [2.364, 7.679, 23.606], [9.512, 1.078, 19.885], [5.863, 0.99, 22.08], [9.364, 7.679, 23.606], [6.017, 1.008, 19.86], [7.732, 3.19, 18.474], [4.112, 4.825, 21.599], [7.134, 4.946, 19.41], [7.614, 10.076, 21.594], [5.614, 4.445, 14.352], [4.112, 10.076, 21.597], [2.299, 5.909, 20.057], [2.362, 10.121, 23.554], [2.364, 0.99, 22.081], [0.615, 7.354, 21.791], [9.364, 0.991, 22.079], [5.864, 2.43, 23.605], [5.864, 4.871, 23.556], [9.324, 5.874, 19.836], [2.381, 5.324, 17.724], [7.614, 3.575, 23.181], [4.114, 2.103, 21.791], [7.347, 5.046, 15.701], [4.114, 7.352, 21.794], [7.612, 4.826, 21.597], [2.361, 4.87, 23.557], [7.724, 1.068, 18.964], [9.364, 6.24, 22.081], [0.492, 1.211, 18.556], [7.874, 9.436, 18.444], [0.19, 6.126, 17.663], [7.512, 3.064, 16.311], [0.701, 4.961, 19.372], [9.364, 4.869, 23.554], [7.514, 6.351, 18.02], [6.499, 6.884, 16.25], [5.865, 10.121, 23.554], [8.045, 9.898, 16.375], [4.054, 5.976, 18.941], [4.114, 3.575, 23.182], [1.677, 9.962, 17.846], [5.447, 3.299, 15.981], [1.558, 6.287, 17.191], [3.917, 4.343, 13.39], [8.338, 10.614, 14.348], [9.07, 8.095, 16.425], [10.38, 3.911, 12.178], [4.543, 2.031, 17.93], [0.035, 1.65, 14.767], [9.774, 8.733, 13.342], [1.811, 7.895, 13.126], [9.728, 5.565, 15.345], [9.692, 0.69, 17.113], [5.36, 8.398, 13.72], [5.526, 9.033, 19.574], [7.17, 2.477, 14.172], [2.101, 6.889, 12.254]]}, "run_times": ["melt and quench of 2 cells with the learned potential PET-MAD, 64 runs (161 atoms): 2,542 to 6,473 s each on 4 vCPUs (AMD EPYC, Intel Xeon).", "r²SCAN relaxation, 127 runs (161 atoms): 115 to 875 s each on 16 vCPUs (AMD EPYC, Intel Xeon).", "HSE06 single point, 4 runs (161 atoms): 391 to 465 s each on 16 vCPUs (AMD EPYC)."]}